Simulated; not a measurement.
{"formula": "Li3CuP3", "space_group": "C2/m", "property": "band gap", "method": {"name": "HSE06, without phonons or spin–orbit coupling", "program": "dft", "known_error": "In our tests HSE06 closed several narrow gaps, of up to 0.3 eV, and an optical one of 0.75 eV. A zero can also be false where the real crystal has a lower symmetry."}, "structure": {"cell": {"a": 9.493, "b": 3.928, "c": 12.04, "beta": 111.51}, "sites": [["Li", "4i", 0.018, 0, 0.3693], ["Li", "4i", 0.1013, 0, 0.9166], ["Li", "4i", 0.2412, 0, 0.2256], ["Cu", "4i", 0.2557, 0, 0.5923], ["P", "4i", 0.3797, 0, 0.452], ["P", "4i", 0.3927, 0, 0.9226], ["P", "4i", 0.4644, 0, 0.769]], "relaxed_in": "r²SCAN", "starting_structure": "a guess, made by putting other elements into another crystal's structure, and relaxing or resizing it with learned potentials"}, "values": {"band_gap_eV": 0.0}, "ground_state": {"method": "r²SCAN", "program": "dft", "energy_above_hull_meV_per_atom": 10, "band_gap_eV": 0.0, "magnetic_order": "none"}, "run_times": {"this_property": ["HSE06 single point with band energies (14 atoms, 100 k-points, bands at 8 k-points): 40 s on 16 vCPUs (Intel Xeon)."]}}